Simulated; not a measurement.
{"formula": "C8H7N3O3", "space_group": "Cc", "property": "band gap", "method": {"name": "HSE06, without phonons or spin–orbit coupling, but for the values that name the coupling", "program": "dft", "known_error": ""}, "notes": ["HSE06's band edges were sought on its k-mesh, at points where the ground state's bands lie at or near their edges, and where its own levels pointed to a narrower gap. So a place that symmetry doesn't fix is usually taken from those bands, and is only rough.", "Coordinates of k are in the reciprocal axes of the conventional cell."], "structure": {"cell": {"a": 7.368, "b": 19.286, "c": 5.991, "beta": 107.35}, "sites": [["C", "4a", 0, 0.056, 0], ["C", "4a", 0.0535, 0.1218, 0.6772], ["C", "4a", 0.1192, 0.0879, 0.8899], ["C", "4a", 0.2338, 0.4082, 0.1762], ["C", "4a", 0.3057, 0.4418, 0.3888], ["C", "4a", 0.3123, 0.274, 0.5698], ["C", "4a", 0.3574, 0.376, 0.0708], ["C", "4a", 0.4446, 0.2399, 0.4738], ["H", "4a", 0.0585, 0.0314, 0.168], ["H", "4a", 0.0956, 0.2497, 0.069], ["H", "4a", 0.0819, 0.4069, 0.0904], ["H", "4a", 0.151, 0.1453, 0.5961], ["H", "4a", 0.1331, 0.3366, 0.797], ["H", "4a", 0.1592, 0.2695, 0.4899], ["H", "4a", 0.2082, 0.4655, 0.47], ["O", "4a", 0.3856, 0.0481, 0.1745], ["O", "4a", 0.4001, 0.2016, 0.3006], ["O", "4a", 0.4265, 0.1188, 0.9134], ["N", "4a", 0.2794, 0.3416, 0.8602], ["N", "4a", 0.3246, 0.0847, 0.0004], ["N", "4a", 0.39, 0.3093, 0.76]], "relaxed_in": "r²SCAN+rVV10", "starting_structure": "a measured one from the Crystallography Open Database"}, "values": {"band_gap_eV": 2.72, "gap_type": "indirect", "valence_top_at": "zone-boundary point k = (0, 1, 0)", "conduction_bottom_at": "near k = (0.36, 0, −0.47)", "least_direct_gap_eV": 2.75, "least_direct_gap_at": "zone-boundary point k = (0, 1, 0)", "band_gap_with_spin_orbit_eV": 2.72}, "ground_state": {"method": "r²SCAN+rVV10", "program": "dft", "energy_above_hull_meV_per_atom": 434, "band_gap_eV": 1.96, "magnetic_order": "none"}, "notes_on_the_results": {"notes": ["Spin–orbit coupling doesn't change the gap in r²SCAN on this structure, and so is taken not to change HSE06's."]}, "run_times": {"this_property": ["HSE06 single point with band energies (42 atoms, 24 k-points, bands at 4 k-points): 42 s on 16 vCPUs (AMD EPYC).", "r²SCAN single point (42 atoms, 24 k-points): 20 s on 4 vCPUs (AMD EPYC).", "r²SCAN single point (42 atoms, 108 k-points): 20 s on 16 vCPUs (AMD EPYC).", "r²SCAN single point with band energies, 2 runs (42 atoms, 24 k-points): 13 s (bands at 32 k-points) and 17 s (bands at 84 k-points) on 16 vCPUs (AMD EPYC).", "r²SCAN+SOC single point with band energies (42 atoms, 24 k-points, with a search for the band edges over many further k-points): 93 s on 16 vCPUs (AMD EPYC).", "Together these used 51 vCPU-minutes.", "Of these, the runs added for a study of the band edges with spin–orbit coupling (methods run: r²SCAN, r²SCAN+SOC) used 39 vCPU-minutes.", "A calculation may also rest on runs that weren't added for it."]}}